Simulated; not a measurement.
{"formula": "ScCuGa", "space_group": "Pnma", "property": "Bader charges", "method": {"name": "r²SCAN, with Bader's analysis of the density", "program": "our DFT code", "known_error": "In our tests on over 100 crystals, our DFT code's and VASP's mean charges of an element differed by 0.01 e in the median, and by about 0.3 e at most, in perchlorates, where our DFT code's match a calculation with all the electrons."}, "notes": ["A Bader charge is not an oxidation state: in a salt it's usually smaller, and in an alloy it also counts how the atoms share the space.", "Our own script averages the atoms' charges, and gives any maximum of the density on a bond between two like atoms of a non-metal or metalloid to those atoms.", "Electrons between the atoms, as in an electride, count as an atom's unless the density has a maximum there."], "values": {"mean_charges_e": {"Sc": 1.57, "Cu": -0.86, "Ga": -0.71}, "mean_basin_volumes_Å3": {"Sc": 11.5, "Cu": 17.9, "Ga": 19.7}}, "structure": {"cell": {"a": 6.505, "b": 4.185, "c": 7.21}, "sites": [["Sc", "4c", 0.0044, 0.25, 0.2172], ["Cu", "4c", 0.2946, 0.25, 0.9172], ["Ga", "4c", 0.2061, 0.25, 0.5867]], "relaxed_in": "r²SCAN", "starting_structure": "a calculated one from the Alexandria database"}, "ground_state": {"method": "r²SCAN", "program": "our DFT code", "energy_above_hull_meV_per_atom": 0, "magnetic_order": "none"}, "run_times": {"this_property": ["Our DFT code, r²SCAN single point with Bader charges (12 atoms, 450 k-points): 61 s on 4 vCPUs (Intel Xeon)."]}}